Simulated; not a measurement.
{"formula": "Sr3Mn2O5Cl2", "space_group": "I4/mmm", "property": "electric field gradients and quadrupole couplings", "method": {"name": "r²SCAN+U (U = 1.7 eV on Mn)", "program": "dft", "known_error": "In our tests on 74 crystals, none a known magnet or with a U, 83 quadrupole couplings lay typically 10% from the measured ones, but small ones can be far off, and in four salts with nearly degenerate d orbitals Fe's Mössbauer splittings were mostly 1.6 to 3 times too large."}, "notes": ["The gradients are for atoms at rest. Vzz is the tensor's principal value of largest size. A coupling is the size of eQVzz/h, for the isotope's tabulated quadrupole moment Q (Stone, IAEA, INDC(NDS)-0833, 2021). A site's number counts its element's sites in the structure's order.", "The gradients are those of the magnetic state, whose order, uneven filling of the orbitals or slight distortion can give a site a gradient or an asymmetry that the structure's symmetry forbids. Where it makes a site's atoms differ, the largest is given. An NQR line leaves out the hyperfine field of that order, which would split it.", "The remaining notes are on the crystal's structure and ground state.", "r²SCAN+U can choose the wrong magnetic order, or give one to a crystal that really has none."], "caution": "Some of these results are doubtful; see the notes after them.", "values": {"sites": {"Sr1": {"Vzz_1e21_V_per_m2": 1.26, "asymmetry": 0.0, "isotope": "87Sr", "quadrupole_coupling_size_MHz": 9.31, "highest_NQR_line_MHz": 1.55}, "Sr2": {"Vzz_1e21_V_per_m2": 0.1, "asymmetry": 0.0, "isotope": "87Sr", "quadrupole_coupling_size_MHz": 0.75, "highest_NQR_line_MHz": 0.125}, "Mn": {"Vzz_1e21_V_per_m2": 3.98, "asymmetry": 0.0, "isotope": "55Mn", "quadrupole_coupling_size_MHz": 31.7, "highest_NQR_line_MHz": 9.52}, "O1": {"Vzz_1e21_V_per_m2": 10.6, "asymmetry": 0.0, "isotope": "17O", "quadrupole_coupling_size_MHz": 6.58, "highest_NQR_line_MHz": 1.97}, "O2": {"Vzz_1e21_V_per_m2": 8.1, "asymmetry": 0.42, "isotope": "17O", "quadrupole_coupling_size_MHz": 5.02, "highest_NQR_line_MHz": 1.46}, "Cl": {"Vzz_1e21_V_per_m2": 1.36, "asymmetry": 0.0, "Vzz_axis": "along c (towards a neighbouring Mn)", "isotope": "35Cl", "quadrupole_coupling_size_MHz": 2.7, "highest_NQR_line_MHz": 1.35}}}, "structure": {"cell": {"a": 3.955, "c": 23.821}, "sites": [["Sr", "2a", 0, 0, 0], ["Sr", "4e", 0, 0, 0.1553], ["Mn", "4e", 0, 0, 0.4195], ["O", "2b", 0, 0, 0.5], ["O", "8g", 0, 0.5, 0.0887], ["Cl", "4e", 0, 0, 0.2963]], "relaxed_in": "r²SCAN+U (U = 1.7 eV on Mn)", "starting_structure": "a guess, made by putting other elements into another crystal's structure, and relaxing or resizing it with learned potentials"}, "ground_state": {"method": "r²SCAN+U", "program": "dft", "energy_above_hull_meV_per_atom": 1, "magnetic_order": "ferromagnetic", "kind_of_order_is_decided_in_this_method": false}, "notes_on_the_results": {"notes": ["By Löwdin's projections, Cl's p orbital along the axis of Vzz holds 1.82 electrons, and the two across it 1.82 each on average. These counts move charge from anions to cations, so they compare only between sites with like neighbours, and to about 0.03 electron. In our tests an imbalance of under 0.2 electron followed the gradient poorly.", "At Sr1, Sr2, Mn, O1 and O2, a coarser mesh of k-points may change the gradient by up to a quarter, or by 0.04 × 10²¹ V/m² where it is small.", "The remaining notes are on the crystal's structure and ground state.", "The magnetic order is undecided, since the lowest states are too close to rank with confidence.", "The Mn ions lie on a symmetry axis and, by a rough count from the net moment, may have their d level partly filled, and no run started from a Jahn–Teller distortion that alternates from ion to ion. So r²SCAN+U could have missed a gap that needs such a distortion, or an order of the orbitals or charges.", "The electrons with a U may settle in several states, and this is the lowest that a search found in this cell.", "The crystal comes out as a metal with its U, which suits insulators: a U favours moments, and an order of charges or orbitals that would open a gap can be missed."]}, "run_times": {"this_property": ["r²SCAN+U single point with electric field gradients, 2 runs (12 atoms, spin-polarised): 31 s (1,024 k-points) and 39 s (675 k-points) on 16 vCPUs (Intel Xeon).", "r²SCAN+U single point (12 atoms, 675 k-points, spin-polarised): 36 s on 16 vCPUs (Intel Xeon).", "Together these used 28 vCPU-minutes."]}}